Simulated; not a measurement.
{"formula": "MgNiIr2", "space_group": "Cm", "property": "Mössbauer parameters", "of": {"nucleus": "193Ir"}, "method": {"name": "r²SCAN", "program": "dft", "known_error": "These runs use's own PAW data, which differ from the ground state's."}, "notes": ["Spin–orbit coupling is left out, which can move the gradients at and beside Ir. In our tests it moved some heavy elements' by next to nothing, and Bi's in Bi₂Se₃ by over half."], "structure": {"cell": {"a": 8.986, "b": 2.753, "c": 4.531, "beta": 100.87}, "sites": [["Mg", "2a", 0, 0, 0], ["Ni", "2a", 0.2451, 0, 0.7859], ["Ir", "2a", 0.503, 0, 0.5027], ["Ir", "2a", 0.7586, 0, 0.3121]], "relaxed_in": "r²SCAN", "starting_structure": "a calculated one from the Alexandria database"}, "values": {"sites": {"Ir1": {"isomer_shift_mm_per_s": 0.68, "quadrupole_splitting_mm_per_s": -2.16, "Vzz_1e21_V_per_m2": -12.7, "asymmetry": 0.79, "Vzz_axis": "along b (towards a neighbouring Ir)"}, "Ir2": {"isomer_shift_mm_per_s": 0.62, "quadrupole_splitting_mm_per_s": -0.87, "Vzz_1e21_V_per_m2": -5.65, "asymmetry": 0.09, "Vzz_axis": "at 71° to its shortest bond (to Ni)"}}, "mean_isomer_shift_mm_per_s": 0.65}, "ground_state": {"method": "r²SCAN", "program": "dft", "energy_above_hull_meV_per_atom": 110, "magnetic_order": "none"}, "notes_on_the_results": {"notes": ["The parameters are for atoms at rest. Velocities are for the γ ray of 73 keV. The splitting has the sign of eQVzz, for the ground level's tabulated quadrupole moment Q of +751 mb (Stone, IAEA, INDC(NDS)-0833, 2021). A site's number counts its element's sites in the structure's order.", "By Löwdin's projections in the DFT code, Ir1's d orbitals hold 8.20 electrons, and dxy + dx²−y² − (dxz + dyz)/2 − dz² is +0.03, with z along the axis of Vzz; Ir2's d orbitals hold 8.04 electrons, and dxy + dx²−y² − (dxz + dyz)/2 − dz² is −0.06, with z along the axis of Vzz. These counts move charge from anions to cations, so they compare only between sites with like neighbours, and to about 0.03 electron. A positive imbalance makes Vzz more positive, but uneven p orbitals, which aren't counted, often outweigh it.", "The isomer shift is against Ir metal, from the density at the nucleus by a straight line that is fitted to the measured shifts of 7 sites. So few sites make the known error itself unsure, and five of them are complex ions, which we calculated in salts of our own choice."]}, "run_times": {"this_property": ["r²SCAN single point with electric field gradients (4 atoms, 19,000 k-points): 2.2 min on 16 vCPUs (Intel Xeon).", "r²SCAN single point with electric field gradients on a coarser k-mesh as a check (4 atoms, 7,290 k-points): 92 s on 4 vCPUs (Intel Xeon).", "r²SCAN single point (4 atoms, 4,320 k-points): 15 s on 16 vCPUs (AMD EPYC).", "Together these used 45 vCPU-minutes."]}}